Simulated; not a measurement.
{"formula": "CaInBr3", "space_group": "Cmcm", "property": "electronic permittivity and Born charges", "method": {"name": "HSE06 perturbation theory, with the ions held, on the structure from r²SCAN+rVV10", "program": "dft", "known_error": "In our tests of HSE06 on 19 crystals without moments, the electronic permittivity was typically 2% from the measured one, and at worst 35% too low."}, "notes": ["The indices and the reflectance, at normal incidence, hold well below the gap and above the vibrations, and the polarisability is by Clausius and Mossotti's relation. A single permittivity is a mean over directions, and the single index and the reflectance follow from the mean electronic permittivity. The principal indices are listed lowest first, and the birefringence is their spread.", "Tensors have x along a and y in the plane of a and b, and a Born tensor is that of the atom at its site's listed position, with a row for each direction of the field. An element's sites are numbered in the structure's order.", "The structure's stability wasn't tested in HSE06.", "The remaining notes are on the crystal's structure and ground state.", "The gap of a halide in r²SCAN+rVV10 is typically 25 to 35% too narrow, by our tests."], "values": {"electronic_permittivity": 3.93, "refractive_index": 1.98, "principal_refractive_indices": [1.974, 1.984, 1.99], "birefringence": 0.015, "reflectance_below_the_gap": 0.109, "electronic_polarisability_Å3_per_formula_unit": 18.7, "electronic_permittivity_tensor": [[3.96, 0, 0], [0, 3.9, 0], [0, 0, 3.94]], "born_charges_e": [{"site": "Ca", "mean": 2.44, "tensor": [[2.48, 0, 0], [0, 2.56, -0.43], [0, -0.1, 2.28]]}, {"site": "In", "mean": 2.01, "tensor": [[2.04, 0, 0], [0, 1.91, 0], [0, 0, 2.08]]}, {"site": "Br1", "mean": -1.49, "tensor": [[-1.26, 0, 0], [0, -1.58, 0], [0, 0, -1.62]]}, {"site": "Br2", "mean": -1.48, "tensor": [[-1.63, 0, 0], [0, -1.45, 0.24], [0, 0.27, -1.37]]}]}, "structure": {"cell": {"a": 4.223, "b": 13.864, "c": 10.828}, "sites": [["Ca", "4a", 0, 0, 0], ["In", "4c", 0, 0.2601, 0.25], ["Br", "4c", 0, 0.9328, 0.25], ["Br", "8f", 0, 0.3626, 0.5469]], "relaxed_in": "r²SCAN+rVV10", "starting_structure": "a calculated one from the Materials Project"}, "ground_state": {"method": "r²SCAN+rVV10", "program": "dft", "energy_above_hull_meV_per_atom": 0, "magnetic_order": "none"}, "notes_on_the_results": {"notes": ["The remaining notes are on the crystal's structure and ground state.", "An estimate puts this formula's other structure higher. It rests on a stored DFT result in the DFT code's r²SCAN, shifted by a fit to the scale of the DFT code's r²SCAN+rVV10. Only the shift depends on a structure that a learned potential relaxed."]}, "run_times": {"this_property": ["HSE06 single point (10 atoms, 12 k-points): 11 s on 16 vCPUs (AMD EPYC).", "HSE06 DFPT permittivity and Born charges with their ground state (10 atoms, 12 k-points, further k-points of its own for the field's response): 63 s on 16 vCPUs (AMD EPYC).", "Together these used 20 vCPU-minutes."]}}